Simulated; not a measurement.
{"formula": "NiCu3", "space_group": "P-6m2", "property": "electric field gradients and quadrupole couplings", "method": {"name": "r²SCAN", "program": "dft", "known_error": "In our tests on 74 crystals, none a known magnet or with a U, 83 quadrupole couplings lay typically 10% from the measured ones, but small ones can be far off, and in four salts with nearly degenerate d orbitals Fe's Mössbauer splittings were mostly 1.6 to 3 times too large."}, "notes": ["The gradients are those of the magnetic state, whose order, uneven filling of the orbitals or slight distortion can give a site a gradient or an asymmetry that the structure's symmetry forbids. An NQR line leaves out the hyperfine field of that order, which would split it."], "caution": "Some of these results are doubtful; see the notes after them.", "values": {"sites": null}, "structure": {"cell": {"a": 2.497, "c": 8.264}, "sites": [["Ni", "1a", 0, 0, 0], ["Cu", "1b", 0, 0, 0.5], ["Cu", "2h", "1/3", "2/3", 0.247]], "relaxed_in": "r²SCAN", "starting_structure": "a calculated one from the Alexandria database"}, "ground_state": {"method": "r²SCAN", "program": "dft", "energy_above_hull_meV_per_atom": 29, "magnetic_order": "antiferromagnetic", "kind_of_order_is_decided_in_this_method": false}, "notes_on_the_results": {"notes": ["The gradients are for atoms at rest. Vzz is the tensor's principal value of largest size, in 10²¹ V/m², and η its asymmetry. C_Q is the size of eQVzz/h, for ⁶³Cu, which has spin 3/2 and Q = −220 mb (Stone, IAEA, INDC(NDS)-0833, 2021). A site's number counts its element's sites in the structure's order. None is given as a value, since a gradient at Cu didn't settle.", "The gradient at Cu1 didn't settle, since its Vzz of about −0.11 changes by 0.11 on a coarser mesh of k-points.", "At Cu2, Vzz = −0.44 along c and η = 0, so ⁶³Cu has C_Q = 2.33 MHz and its NQR line at 1.16 MHz. A coarser mesh of k-points changes it by 13%.", "By Löwdin's projections, Cu2's d orbitals hold 9.79 electrons, and dxy + dx²−y² − (dxz + dyz)/2 − dz² is +0.01, with z along the axis of Vzz. These counts move charge from anions to cations, so they compare only between sites with like neighbours, and to about 0.03 electron. A positive imbalance makes Vzz more positive, but uneven p orbitals, which aren't counted, often outweigh it.", "Vzz at other sites: Ni −3.75.", "At another element's site that isn't called unsure, a coarser mesh of k-points may change the gradient by up to a quarter, or by 0.04 × 10²¹ V/m² where it is small.", "The remaining notes are on the crystal's structure and ground state.", "The magnetic order is undecided, since the lowest states are too close to rank with confidence. DFT often gives a metal weak moments that the real one lacks, so this one's may not be real."]}, "run_times": {"this_property": ["r²SCAN single point with electric field gradients, 2 runs (8 atoms, spin-polarised): 71 s (2,500 k-points) and 2.0 min (5,445 k-points) on 16 vCPUs (AMD EPYC).", "r²SCAN single point (8 atoms, 2,704 k-points, spin-polarised): 87 s on 16 vCPUs (AMD EPYC).", "Together these used 74 vCPU-minutes."]}}